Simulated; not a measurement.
{"formula": "Mg2TeSe", "space_group": "P3m1", "property": "self-trapping of a carrier as a small polaron", "of": {"carrier": "electron"}, "method": {"name": "r²SCAN+rVV10 supercell at one k-point, searched from several distortions in PBEsol, with the carrier's self-interaction avoided by taking its energy from an orbital of the distorted, neutral cell and its forces from a run with a twentieth of it", "program": "VASP 6.6.1, with our DFT code for the permittivities", "known_error": "In 34 cases in oxides and halides, of which only three were free holes, it agreed with measurement on whether a carrier traps itself."}, "notes": ["A starting distortion around a single atom was calculated for Mg, and for no other element.", "The values leave out spin–orbit coupling.", "The remaining notes are on the crystal's structure and ground state.", "The gap in r²SCAN+rVV10 is typically 20 to 30% too narrow, by our tests.", "With spin–orbit coupling a gap in r²SCAN+rVV10 is usually too narrow, so it needn't be nearer the real one than the gap without."], "caution": "The crystal's structure or ground state is in some doubt; see the notes after the results.", "structure": {"cell": {"a": 4.38, "c": 7.116}, "sites": [["Mg", "1a", 0, 0, 0], ["Mg", "1b", "1/3", "2/3", 0.4598], ["Te", "1a", 0, 0, 0.6073], ["Se", "1b", "1/3", "2/3", 0.0989]], "relaxed_in": "r²SCAN+rVV10", "starting_structure": "a calculated one from the Alexandria database"}, "values": {"trapping_energy_eV": 0.0}, "ground_state": {"method": "r²SCAN+rVV10", "program": "our DFT code", "energy_above_hull_meV_per_atom": 35, "magnetic_order": "none"}, "notes_on_the_results": {"notes": ["The supercell has 48 atoms, and its images lie 11.3 Å apart. In that cell, at one mean-value k-point, away from Γ, VASP relaxed three starting distortions with PBEsol, in which none bound the electron, and then the likeliest of them with r²SCAN+rVV10. In r²SCAN+rVV10, at that k-point, the undistorted cell's lowest empty orbital is 52% on Se, 35% on Mg and 13% on Te, counting only what lies within spheres about the atoms, which would miss much of it if it is s-like.", "No self-trapped electron was found. From the likeliest starting structure it spread too far to count as localised in both functionals, even when the forces that it exerts on the atoms were artificially increased. So the trapping energy is given as 0. A large polaron, wider than the cell, isn't ruled out.", "The remaining notes are on the crystal's structure and ground state.", "Another structure of this formula, one from Alexandria in space group I-42d, lies 12 meV per atom below the crystal."]}, "run_times": {"this_property": ["Our DFT code, r²SCAN single point, 2 runs (4 atoms): 6 s (108 k-points) and 11 s (450 k-points) on 4 vCPUs (AMD EPYC).", "Our DFT code, r²SCAN single point with band energies, 2 runs (4 atoms, 108 k-points): 6 s (bands at 7 k-points) and 11 s (bands at 68 k-points) on 4 vCPUs (AMD EPYC).", "Our DFT code, r²SCAN DFPT Γ-point phonons, permittivity and Born charges with their ground state (4 atoms, 144 k-points, further k-points of its own for the field's response): 42 s on 4 vCPUs (AMD EPYC)."]}}